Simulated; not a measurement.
{"formula": "Rb3Lu(BO3)2", "space_group": "P-3m1", "property": "refractive index and optical absorption", "method": {"name": "r²SCAN by independent particles, moved to HSE06's gap, without excitons, local fields, phonons or spin–orbit coupling", "program": "dft", "known_error": "In our tests on 54 crystals with direct gaps over 1.2 eV, it missed the refractive index measured below the gap by 3% on average, while Abbe numbers were about a quarter too high, and absorption near the edge was often only half the measured."}, "notes": ["r²SCAN puts lutetium's filled 4f level too high, so it may form the valence top here or mix into it, where a real crystal's doesn't.", "The remaining notes are on the crystal's structure and ground state.", "The gap in r²SCAN is typically 20 to 30% too narrow, by our tests."], "structure": {"cell": {"a": 5.555, "c": 7.04}, "sites": [["Rb", "1a", 0, 0, 0], ["Rb", "2d", "1/3", "2/3", 0.2419], ["Lu", "1b", 0, 0, 0.5], ["B", "2d", "1/3", "2/3", 0.6841], ["O", "6i", 0.1891, 0.8109, 0.6852]], "relaxed_in": "r²SCAN", "starting_structure": "a guess, made by putting other elements into another crystal's structure, and relaxing or resizing it with learned potentials"}, "values": {"refractive_index_at_long_wavelengths": 1.66, "electronic_permittivity": 2.76, "refractive_index_at_589_nm": 1.68, "refractive_index_at_589_nm_by_polarisation": {"across c": 1.69, "along c": 1.65}, "birefringence_at_long_wavelengths": 0.04, "birefringence_at_589_nm": 0.042, "abbe_number": 58, "onset_of_direct_absorption_at_1_per_μm_eV": 5.26, "onset_above_band_gap_eV": 0.92, "onset_of_direct_absorption_at_10_per_μm_eV": 7.78, "direct_absorption_at_589_nm_per_μm": 0, "efficiency_of_an_ideal_solar_cell_0.5_μm_thick_by_direct_absorption_percent": 0.0}, "ground_state": {"method": "r²SCAN", "program": "dft", "energy_above_hull_meV_per_atom": 0, "magnetic_order": "none"}, "notes_on_the_results": {"notes": ["Every transition is moved up by 1.06 eV, which makes the least direct gap 4.35 eV, as in HSE06. That is also its band gap.", "The transition across r²SCAN's least direct gap, at Γ, is forbidden or nearly so: its Kane energy 2|p|²/m is under 0.01 eV. No transition at that point up to 3.0 eV higher has a mean Kane energy of 1 eV.", "Direct absorption that is under 1 per μm, but can still matter in a thick piece, begins at the least direct gap of 4.35 eV.", "Some polarisation reaches 1 per μm at 5.18 eV, and at 5.96 eV all of them do, a spread of 0.78 eV. By axis, it is first reached at 5.18 eV across c and 5.96 eV along c.", "Up to 11 eV, the mean ε₂, smoothed by 0.1 eV, has peaks of 3.0 at 8.7 eV and 3.5 at 10.0 eV.", "The onsets share the error of HSE06's gap. In our tests on crystals other than halides to which it gave 4 to 6 eV, HSE06 missed 14 measured band gaps by 0.4 eV on average, nearly always too narrow, and 28 edges of absorption by as much, either way."]}, "run_times": {"this_property": ["HSE06 single point with band energies (12 atoms, 36 k-points, bands at 2 k-points): 14 s on 16 vCPUs (Intel Xeon).", "r²SCAN single point with independent-particle optics (12 atoms, 100 k-points, 92 bands, k·p interpolation between the k-points): 37 s on 4 vCPUs (Intel Xeon).", "r²SCAN single point with independent-particle optics (12 atoms, 100 k-points, 1 k-point for the optics, 26 empty bands): 7 s on 4 vCPUs (AMD EPYC).", "Together these used 6.7 vCPU-minutes."]}}